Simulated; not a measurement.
{"formula": "GdAu3Al7", "space_group": "R-3c", "property": "Mössbauer parameters", "of": {"nucleus": "155Gd"}, "method": {"name": "r²SCAN", "program": "dft", "known_error": "In our tests its isomer shifts missed 17 measured ones by 0.02 mm/s on average, of a range of 0.7."}, "notes": ["The parameters are for atoms at rest. Velocities are for the γ ray of 86.5 keV. The coupling is eQVzz, for the ground level's tabulated quadrupole moment Q of +1270 mb (Stone, IAEA, INDC(NDS)-0833, 2021).", "The isomer shift is against a source in SmPd₃, from the density at the nucleus by a straight line that is fitted to the measured shifts of 17 sites. Thirteen of those sites are in closely related silicides, and none is in an oxide. In our tests on three metals, Vzz was 0.4 to 1.6 times the measured one.", "Spin–orbit coupling is left out, which can move the gradients at and beside Gd and Au. In our tests it moved some heavy elements' by next to nothing, and Bi's in Bi₂Se₃ by over half.", "The gradients are those of the magnetic state, whose order, uneven filling of the orbitals or slight distortion can give a site a gradient or an asymmetry that the structure's symmetry forbids.", "The remaining notes are on the crystal's structure and ground state.", "r²SCAN can choose the wrong magnetic order in a metal."], "caution": "The crystal's structure or ground state is in some doubt; see the notes after the results.", "values": {"sites": {"Gd": {"isomer_shift_mm_per_s": 0.59, "quadrupole_coupling_mm_per_s": 1.53, "Vzz_1e21_V_per_m2": 3.48, "asymmetry": 0.03, "Vzz_axis": "along c"}}}, "structure": {"cell": {"a": 8.07, "c": 20.997}, "sites": [["Gd", "6b", 0, 0, 0], ["Au", "18e", 0.3238, 0, 0.25], ["Al", "6a", 0, 0, 0.25], ["Al", "36f", 0.0102, 0.2049, 0.137]], "relaxed_in": "r²SCAN", "starting_structure": "a measured one from the Crystallography Open Database"}, "ground_state": {"method": "r²SCAN", "program": "dft", "energy_above_hull_meV_per_atom": 2, "magnetic_order": "antiferromagnetic", "kind_of_order_is_decided_in_this_method": false}, "notes_on_the_results": {"notes": ["No hyperfine field is given, since in our tests at Eu and Gd its contact part was 3 to 8 times the whole measured field.", "The remaining notes are on the crystal's structure and ground state.", "The magnetic order is undecided, since the lowest states are too close to rank with confidence."]}, "run_times": {"this_property": ["r²SCAN single point with electric field gradients, 2 runs (44 atoms, spin-polarised): 91 s (72 k-points) and 2.6 min (144 k-points) on 16 vCPUs (AMD EPYC)."]}}